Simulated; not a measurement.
{"formula": "CuAlOSe", "space_group": "P4/nmm", "property": "phonon spectrum", "method": {"name": "harmonic phonons by finite displacements in r²SCAN", "program": "Our DFT code for the forces and phonopy 4.13 for the interpolation, with our own scripts for the force constants and sums", "known_error": "In our tests of r²SCAN, 11 of 136 crystals with a measured structure had an imaginary mode, and in 7 crystals whose lowest mode was at 20i to 73i cm⁻¹, VASP's lay within 9 cm⁻¹ of it."}, "notes": ["The force constants are from frozen waves at 10 distinct wavevectors, on a superlattice that is at least 14 Å across.", "The electrons are smeared by 0.15 eV, which weakens any anomaly that comes from the Fermi surface.", "The zone's boundary is listed only where a wave doubles the cell.", "In a metal an imaginary mode can depend on the functional: in our test on a compound without moments, one of about 70i cm⁻¹ in r²SCAN was a real 75 in PBEsol.", "The k-points can move a metal's low modes far: in our tests a denser mesh raised one by half in one metal, and made a large imaginary one real in another.", "The dispersion's lines are in the reciprocal axes of the conventional cell, and run from Γ up to the wave that doubles the primitive cell. A point with * is interpolated, which is least sure for the lowest branches, and can make a real mode imaginary.", "A negative frequency is an imaginary one.", "The remaining notes are on the crystal's structure and ground state.", "r²SCAN puts Cu's and Ag's filled d levels too high, so such a compound's gap is typically 0.6 to 1.1 eV too narrow, and can close."], "caution": "Some of these results are doubtful; see the notes after them.", "structure": {"origin_choice": 2, "cell": {"a": 3.521, "c": 8.746}, "sites": [["Cu", "2a", 0.75, 0.25, 0], ["Al", "2c", 0.25, 0.25, 0.4087], ["O", "2b", 0.75, 0.25, 0.5], ["Se", "2c", 0.25, 0.25, 0.7985]], "relaxed_in": "r²SCAN", "starting_structure": "a calculated one from the Open Quantum Materials Database"}, "values": {"has_imaginary_modes": true, "most_imaginary_frequency_cm-1": -138, "most_imaginary_at": "X", "highest_frequency_cm-1": 703, "optical_frequencies_at_gamma_cm-1": [-115, -115, 54, 54, 84, 84, 87, 108, 184, 186, 199, 199, 295, 295, 322, 393, 420, 442, 442, 664, 664], "frequencies_at_zone_boundary_cm-1": {"X": [-138, -138, 52, 52, 90, 90, 130, 130, 146, 146, 175, 175, 190, 190, 236, 236, 373, 373, 392, 392, 568, 568, 619, 619], "R": [-136, -136, 62, 62, 72, 72, 138, 138, 145, 145, 169, 169, 190, 190, 237, 237, 373, 373, 393, 393, 568, 568, 620, 620], "Z": [-105, -105, -73, -73, 73, 73, 79, 79, 85, 90, 92, 145, 200, 200, 219, 294, 294, 320, 393, 437, 443, 443, 663, 663], "M": [-71, -71, 27, 27, 107, 107, 129, 129, 139, 139, 185, 185, 223, 223, 228, 228, 253, 253, 387, 387, 470, 470, 703, 703], "A": [-36, -36, 26, 26, 85, 85, 108, 108, 167, 167, 185, 185, 224, 224, 226, 226, 253, 253, 388, 388, 467, 467, 703, 703]}, "dispersion_cm-1": {"(ζ, 0, 0)": {"ζ = 0": [-116, -116, 0, 0, 0, 54, 54, 84, 84, 87, 108, 184, 186, 199, 199, 295, 295, 322, 393, 420, 442, 442, 664, 664], "ζ = 1/8*": [-95, -71, -49, 44, 51, 62, 89, 89, 94, 109, 112, 174, 185, 195, 199, 292, 317, 327, 347, 422, 452, 502, 658, 659], "ζ = 1/4*": [-94, -59, -58, 54, 87, 96, 111, 119, 136, 141, 143, 173, 185, 194, 195, 281, 306, 341, 358, 420, 481, 574, 639, 644], "ζ = 3/8*": [-125, -115, -36, 71, 93, 102, 121, 128, 130, 162, 168, 181, 186, 198, 202, 263, 331, 365, 386, 408, 523, 608, 611, 627], "ζ = 1/2": [-138, -138, 52, 52, 90, 90, 130, 130, 146, 146, 175, 175, 190, 190, 236, 236, 373, 373, 392, 392, 568, 568, 619, 619]}, "(ζ, ζ, 0)": {"ζ = 0": [-116, -116, 0, 0, 0, 54, 54, 84, 84, 87, 108, 184, 186, 199, 199, 295, 295, 322, 393, 420, 442, 442, 664, 664], "ζ = 1/8*": [-112, -66, 41, 43, 78, 80, 89, 101, 111, 114, 142, 169, 186, 190, 203, 304, 324, 331, 338, 422, 429, 553, 632, 672], "ζ = 1/4": [-96, -47, 48, 83, 90, 96, 102, 114, 133, 148, 151, 169, 177, 208, 217, 303, 348, 376, 385, 390, 410, 535, 659, 686], "ζ = 3/8*": [-79, -45, 36, 74, 93, 111, 122, 126, 128, 140, 163, 184, 190, 214, 215, 269, 312, 368, 381, 391, 447, 449, 696, 699], "ζ = 1/2": [-71, -71, 27, 27, 107, 107, 129, 129, 139, 139, 185, 185, 223, 223, 228, 228, 253, 253, 387, 387, 470, 470, 703, 703]}, "(0, 0, ζ)": {"ζ = 0": [-116, -116, 0, 0, 0, 54, 54, 84, 84, 87, 108, 184, 186, 199, 199, 295, 295, 322, 393, 420, 442, 442, 664, 664], "ζ = 1/8*": [-114, -114, -30, -30, 26, 59, 59, 83, 83, 88, 108, 172, 198, 199, 199, 295, 295, 322, 393, 423, 443, 443, 664, 664], "ζ = 1/4*": [-112, -112, -52, -52, 50, 66, 66, 82, 82, 89, 106, 159, 199, 199, 209, 295, 295, 321, 393, 429, 443, 443, 664, 664], "ζ = 3/8*": [-108, -108, -67, -67, 71, 71, 71, 80, 80, 90, 100, 149, 200, 200, 217, 294, 294, 320, 393, 435, 443, 443, 663, 663], "ζ = 1/2": [-105, -105, -73, -73, 73, 73, 79, 79, 85, 90, 92, 145, 200, 200, 219, 294, 294, 320, 393, 437, 443, 443, 663, 663]}}, "density_of_states": {"bin_width_cm-1": 40, "percent_of_modes": [2, 9, 11, 12, 12, 7, 2, 3, 5, 7, 4, 3, 1, 1, 1, 2, 4, 3], "percent_imaginary": 9.5}, "mean_frequency_cm-1": null, "zero_point_energy_meV_per_atom": null, "vibrational_entropy_J_per_K_mol_atoms": null, "isochoric_heat_capacity_J_per_K_mol_atoms": null}, "ground_state": {"method": "r²SCAN", "program": "our DFT code", "energy_above_hull_meV_per_atom": 447, "magnetic_order": "none"}, "notes_on_the_results": {"notes": ["The imaginary modes weren't calculated again with more k-points, although too few can make one where the bands are steep.", "There are imaginary modes at 10 of the 10 wavevectors that were calculated. The lowest calculated mode is 138i cm⁻¹ at X. It has 99% of its kinetic energy on Se, and moves the atoms mostly perpendicular to c. Se moves furthest. So the crystal, as calculated, would distort at 0 K, unless zero-point motion prevents it. Heat can make such a structure stable, which harmonic phonons can't show.", "The sums over the modes don't count as values, since they need every mode to be real. With every imaginary mode, which is 9.5% of all, taken as a real one of the same size, the sums over the zone give a mean frequency of 247 cm⁻¹, a zero-point energy of 46.0 meV per atom, and at 298 K an entropy of 29.9 and a heat capacity of 21.4 J/(K·mol of atoms).", "It's calculated as a metal, without LO–TO splitting, so if the real crystal has a gap, the top of each band of modes may be too low."]}, "run_times": {"this_property": ["Our DFT code, r²SCAN single point (8 atoms, 1,024 k-points): 9 s on 4 vCPUs (AMD EPYC).", "Our DFT code, r²SCAN single point, 45 runs: from 17 s (8 atoms, 1,024 k-points) to 4.7 min (32 atoms, 256 k-points) on 16 vCPUs, summing to 91 min.", "phonopy, phonon spectrum and thermal properties from given force constants (8 atoms): 1 s on 4 vCPUs (AMD EPYC).", "phonopy, phonon density of states from given force constants (8 atoms): 2 s on 4 vCPUs (AMD EPYC).", "phonopy, phonon dispersion from given force constants (8 atoms): 1 s on 4 vCPUs (AMD EPYC).", "Together these used 24 vCPU-hours."]}}